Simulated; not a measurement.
{"film": "amorphous In–Ga–Zn oxide (In:Ga:Zn = 5:1:6)", "defect": "an oxygen vacancy", "method": "Plane-wave PAW DFT in VASP 6.6.1, with the potentials In_d, Ga_d_GW, Zn, O and H, at 450 eV, in a periodic amorphous cell of about 72 metal atoms, made self-consistent at the one k-point (¼, ¼, ¼). Each run begins with a rough one in PBEsol, which in a charged cell gives a BRMIX warning, as it starts from neutral atoms. Every run is a single point at a structure that r²SCAN relaxed in our DFT code, in a cell that a learned potential had quenched. A defect's structure is a minimum from a search about one site. It needn't be the lowest there, nor its charge the stable one. The cell has one defect for about 100 O, and a uniform background cancels any charge. Its O are matched to the perfect film's by the least movement, which also names any vacant site, and a distance from the defect is from the nearest of that site and its H. r²SCAN and LAK are meta-GGAs, and HSE06 is a screened hybrid. A hyperfine coupling, as ESR or ENDOR sees it, is between the cell's one unpaired electron and a nucleus, with the atoms at rest, scalar relativity and no spin–orbit coupling. It has an isotropic (Fermi contact) part and a dipolar one, and its principal values include both. The core's polarisation is included for O, and left out for the metals. The nuclear g-factors are 5.586 for ¹H, −0.758 for ¹⁷O, 1.231 for ¹¹⁵In, 1.344 for ⁶⁹Ga and 0.350 for ⁶⁷Zn, from PySCF's table. An atom's spin is that within its own sphere, so the atoms' spins add up to less than one, and H's small sphere holds only about 37% of a neutral H atom's. The spread is the share of the atoms over which the spin lies, by the participation ratio of their spins' sizes. The pattern's standard deviation is that in field of all the ESR lines together, resolved splittings included, from the couplings of all the cell's In, Ga and H, taken as those isotopes, over all directions, at a g of 2 and in a much greater field. It isn't one line's width, and where one nucleus gives most of it, ESR may see separate lines. In, Ga and Zn count as bonded to O within 2.65, 2.35 and 2.5 Å, and to H within 2.45, 2.2 and 2.25, and H to O within 1.3.", "film's_making": "The film is modelled by 7 cubic, periodic and stoichiometric cells of 162 atoms, with no surface and no hydrogen of their own. A learned potential cooled each from a melt, at 10 K/ps from 1,900 to 700 K, at no pressure. 1 more of this film's cells was dropped for beginning to crystallise. r²SCAN relaxed the cells to zero pressure, though a cube keeps a shear stress of about 1 GPa, and aged them: it put a vacancy (neutral, and +2) or a proton at each O, or a hydride beside each metal atom, relaxed, undid that and relaxed again, and kept any form that was over 0.04 eV lower with no O–O or metal–metal bond. A wider search can still find lower ones. A sputtered or ALD film isn't made so, and its structure may differ.", "known_errors": "Such a form is almost never the stable one, and many sites have none. Of about 2,100, 99% lay over the mean of the two neighbouring charges in HSE06, and a neutral H atom by 1.7 to 3.2 eV. In eight small radicals in r²SCAN, each element's largest principal values were on average within 3% of those of PySCF with all electrons. In another, whose spin lies in a p orbital of O, r²SCAN's isotropic part there was 50% too large, and HSE06's 4%. At a Zn with spin in its d shell, the core's term that is left out can exceed the isotropic coupling. In six defects' cells in r²SCAN, four k-points moved the largest isotropic coupling by at most 3%, though in three the gap closed, so a larger cell, which wasn't tried, might not hold the electron so. LAK's and HSE06's values are at r²SCAN's structure, and would differ at their own. No second code has repeated a film.", "lab_check": "Against the largest principal values at ten nuclei, of interstitial Zn in ZnSe, H in CaF₂, muonium in MgO and the radicals ZnH, GaO and InO, HSE06's median miss was 5%, with eight within 30%, which passes our bars of 15% and three quarters. r²SCAN's was 5%, and LAK's 6%. But the only Ga and In among them, in GaO and InO, were 46 and 68% too small in HSE06, 30 and 44% in r²SCAN, and 10 and 12% in LAK. We found no measured coupling of a vacancy, or in a film.", "series": "Hyperfine couplings: oxygen vacancies in amorphous In–Ga–Zn oxide (In:Ga:Zn = 5:1:6)", "cell": {"name": "cell 3, site 97", "atoms_with_no_defect": "In30 Ga6 Zn36 O90", "side_Å": 12.78, "film's_density_g/cm³": 6.14}, "charge": "+1", "metals_about_the_vacant_site_in_the_perfect_film": "In4", "atoms_within_4_Å_of_the_defect_or_described_below,_by_their_numbers_in_this_cell,_xyz_in_Å": "the vacant site: 0.00 0.00 0.00; In 15: 1.30 0.66 0.91; O 80: 0.38 2.06 -0.49; In 11: -0.31 -2.09 -0.74; O 123: -2.05 -0.46 -0.78; In 17: -0.78 1.00 -1.88; O 97: 0.50 -0.78 -2.16; In 25: -1.92 -0.24 1.42; O 107: -0.94 -2.07 1.29; O 88: 2.11 -0.96 2.06; O 103: -0.22 0.10 3.16; O 152: -1.97 1.82 1.72; O 151: 3.00 1.38 -0.11; Zn 49: -1.85 3.18 0.39; O 91: 2.04 1.80 2.54; In 1: 0.63 -2.04 3.06; O 94: -2.44 2.60 -1.41; Zn 55: 2.13 3.09 -0.79; O 142: 3.55 -1.40 -0.53; O 111: 1.31 -3.59 -0.61; Zn 70: -0.63 2.12 3.19; Zn 37: 2.11 -0.94 -3.24", "about_this_form": ["In r²SCAN this form's highest filled level lies over the conduction edge or within 0.6 eV of it, so in a larger cell the band may take its electrons."], "electrons": "one more than O²⁻, OH⁻, H⁻ and H₂ need", "spin's_spread": {"r²SCAN": 0.127, "LAK": 0.094, "HSE06": 0.087}, "atom_with_the_most_spin_in_its_sphere": {"r²SCAN": "In 15", "LAK": "In 15", "HSE06": "In 15"}, "nuclei,_which_are_any_H_and_the_atoms_with_the_most_spin_or_contact_density": [{"nucleus": "¹¹⁵In of atom 15", "neighbours": "O at 2.11, 2.12, 2.14 and 2.19 Å; nearest metal Zn at 3.08 Å", "from_the_defect_Å": 1.71, "in_the_perfect_film": "O at 1.99, 2.06, 2.07 and 2.09 Å; nearest metal In at 3.11 Å", "moved_from_there_Å": 0.47, "spin_in_s,_p_and_d": {"r²SCAN": "0.070 0.040 0.004", "LAK": "0.083 0.051 0.003", "HSE06": "0.087 0.042 0.007"}, "isotropic_coupling_MHz": {"r²SCAN": 2165, "LAK": 2442, "HSE06": 2489}, "principal_values_MHz": {"r²SCAN": [2123, 2127, 2245], "LAK": [2386, 2395, 2546], "HSE06": [2439, 2446, 2582]}}, {"nucleus": "¹⁷O of atom 80", "neighbours_(and_how_many_O_each_metal_has)": "Zn at 2.05 Å (4 O), In at 2.09 Å (5 O), In at 2.19 Å (4 O)", "from_the_defect_Å": 2.15, "in_the_perfect_film": "Zn at 1.93 Å (4 O), Zn at 1.96 Å (4 O), In at 2.09 Å (6 O)", "moved_from_there_Å": 0.85, "spin_in_s,_p_and_d": {"r²SCAN": "0.009 0.047 0.000", "LAK": "0.009 0.056 0.000", "HSE06": "0.011 0.053 0.000"}, "isotropic_coupling_MHz": {"r²SCAN": -81, "LAK": -86, "HSE06": -94}, "principal_values_MHz": {"r²SCAN": [-71, -71, -99], "LAK": [-76, -76, -106], "HSE06": [-83, -83, -117]}}, {"nucleus": "¹⁷O of atom 88", "neighbours_(and_how_many_O_each_metal_has)": "In at 2.09 Å (6 O), In at 2.14 Å (4 O), In at 2.19 Å (6 O), In at 2.38 Å (6 O)", "from_the_defect_Å": 3.1, "in_the_perfect_film": "In at 2.07 Å (4 O), In at 2.09 Å (6 O), In at 2.18 Å (6 O), In at 2.32 Å (6 O)", "moved_from_there_Å": 0.28, "spin_in_s,_p_and_d": {"r²SCAN": "0.005 0.031 0.000", "LAK": "0.005 0.037 0.000", "HSE06": "0.006 0.034 0.000"}, "isotropic_coupling_MHz": {"r²SCAN": -46.3, "LAK": -50.5, "HSE06": -54.6}, "principal_values_MHz": {"r²SCAN": [-40.0, -40.5, -58.4], "LAK": [-43.4, -43.9, -64.2], "HSE06": [-47.3, -47.7, -68.7]}}, {"nucleus": "¹¹⁵In of atom 25", "neighbours": "O at 2.08, 2.09, 2.18, 2.21 and 2.46 Å; nearest metal Zn at 2.99 Å", "from_the_defect_Å": 2.4, "in_the_perfect_film": "O at 2.07, 2.09, 2.19, 2.24, 2.28 and 2.63 Å; nearest metal Zn at 3.02 Å", "moved_from_there_Å": 0.15, "spin_in_s,_p_and_d": {"r²SCAN": "0.015 0.002 0.004", "LAK": "0.014 0.001 0.004", "HSE06": "0.019 0.003 0.004"}, "isotropic_coupling_MHz": {"r²SCAN": 486, "LAK": 401, "HSE06": 538}, "principal_values_MHz": {"r²SCAN": [479, 482, 497], "LAK": [393, 396, 416], "HSE06": [530, 532, 553]}}, {"nucleus": "¹¹⁵In of atom 11", "neighbours": "O at 2.07, 2.09, 2.13, 2.21 and 2.39 Å; nearest metal In at 3.27 Å", "from_the_defect_Å": 2.24, "in_the_perfect_film": "O at 2.08, 2.19, 2.19, 2.20, 2.24 and 2.45 Å; nearest metal In at 3.11 Å", "moved_from_there_Å": 0.13, "spin_in_s,_p_and_d": {"r²SCAN": "0.013 0.003 0.001", "LAK": "0.012 0.002 0.002", "HSE06": "0.016 0.004 0.002"}, "isotropic_coupling_MHz": {"r²SCAN": 401, "LAK": 337, "HSE06": 450}, "principal_values_MHz": {"r²SCAN": [395, 396, 413], "LAK": [329, 331, 350], "HSE06": [442, 443, 464]}}, {"nucleus": "¹¹⁵In of atom 17", "neighbours": "O at 2.06, 2.09, 2.22, 2.23 and 2.35 Å; nearest metal Zn at 3.26 Å", "from_the_defect_Å": 2.27, "in_the_perfect_film": "O at 2.09, 2.09, 2.20, 2.34, 2.37 and 2.44 Å; nearest metal Zn at 3.20 Å", "moved_from_there_Å": 0.14, "spin_in_s,_p_and_d": {"r²SCAN": "0.007 -0.001 0.000", "LAK": "0.006 -0.002 0.000", "HSE06": "0.009 -0.001 0.000"}, "isotropic_coupling_MHz": {"r²SCAN": 236, "LAK": 180, "HSE06": 251}, "principal_values_MHz": {"r²SCAN": [236, 236, 237], "LAK": [180, 180, 181], "HSE06": [250, 251, 251]}}], "ESR_pattern's_standard_deviation_mT": {"whole": {"r²SCAN": 236.5, "LAK": 259.2, "HSE06": 269.4}, "without_the_nucleus_that_adds_most": {"r²SCAN": 81.0, "LAK": 65.6, "HSE06": 85.6}}, "run_times": ["r²SCAN single point with spin, and hyperfine couplings, in VASP (161 atoms): 2,300 s on 16 vCPUs (AMD EPYC).", "LAK single point with spin, and hyperfine couplings, in VASP (161 atoms): 3,455 s on 16 vCPUs (AMD EPYC).", "HSE06 single point with spin, and hyperfine couplings, in VASP (161 atoms): 4,555 s on 32 vCPUs (Intel Xeon)."]}